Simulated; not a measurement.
{"formula": "HgScPuO6", "space_group": "P-31c", "property": "band gap", "method": {"name": "HSE06, without phonons or spin–orbit coupling", "program": "dft", "known_error": "We have no test on such magnets, and in our tests on four magnetic dioxides of actinides HSE06 missed the measured gap by 0.3 eV on average."}, "notes": ["Spin–orbit coupling, which is left out, splits a partly filled f shell, and may change this gap markedly.", "The remaining notes are on the crystal's structure and ground state.", "A partly filled 5f shell has several states in r²SCAN, and a calculation can end in one that is up to 0.1 eV per atom above the lowest, with another gap and another ranking of the magnetic orders.", "r²SCAN puts the filled 5f levels of plutonium too high and the empty ones too low, so the real gap may be much wider than r²SCAN's, as it was by 1.5 to 2 eV in our tests of three dioxides.", "r²SCAN can choose the wrong magnetic order, or give one to a crystal that really has none."], "caution": "The crystal's structure or ground state is in some doubt; see the notes after the results.", "values": {"band_gap_eV": 2.43, "gap_type": "indirect", "valence_top_at": "M", "conduction_bottom_at": "Γ", "least_direct_gap_eV": 2.74, "least_direct_gap_at": "M", "band_gap_with_spin_orbit_eV": null}, "structure": {"cell": {"a": 5.504, "c": 9.452}, "sites": [["Hg", "2b", 0, 0, 0], ["Sc", "2c", "1/3", "2/3", 0.25], ["Pu", "2d", "2/3", "1/3", 0.25], ["O", "12i", 0.0149, 0.3691, 0.6384]], "relaxed_in": "r²SCAN", "starting_structure": "a calculated one from the Alexandria database"}, "ground_state": {"method": "r²SCAN", "program": "dft", "energy_above_hull_meV_per_atom": 109, "band_gap_eV": 1.3, "band_gap_with_spin_orbit_eV": 1.07, "magnetic_order": "antiferromagnetic", "kind_of_order_is_decided_in_this_method": false}, "notes_on_the_results": {"notes": ["HSE06 with spin–orbit coupling isn't set up here for magnets. The change that the coupling makes in r²SCAN would leave a gap of 2.19 eV, but what it does to this partly filled shell there needn't hold in HSE06.", "The remaining notes are on the crystal's structure and ground state.", "The ground state's moments on plutonium are the spins alone, without the orbital moments that spin–orbit coupling brings. The real moments on plutonium, and their order, may be quite different, or they may vanish.", "The magnetic order is undecided, since the lowest states are too close to rank with confidence.", "The gap depends on the order: in r²SCAN and on the same k-points, another state, with a net moment of 1.0 μB per formula unit, has a gap that is 0.10 eV narrower."]}, "run_times": {"this_property": ["HSE06 single point with band energies, 2 runs (18 atoms, 48 k-points, bands at 3 k-points, spin-polarised): 4.8 to 5.6 min each on 16 vCPUs (Intel Xeon).", "PBEsol+U single point, 2 runs (18 atoms, 12 k-points, spin-polarised): 24 s each on 4 vCPUs (Intel Xeon).", "PBEsol+U search for the lowest filling of the orbitals (18 atoms, 12 k-points, spin-polarised, light settings): 68 s on 4 vCPUs (Intel Xeon).", "Together these used 2.9 vCPU-hours."]}}